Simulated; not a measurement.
{"formula": "BiB3O6", "space_group": "Pca2_1", "property": "point defect", "of": {"defect": "Be on B's site", "site": ["B", "4a", 0.0016, 0.8245, 0.0808]}, "method": {"name": "r²SCAN supercell at one k-point, searched from several starting structures in PBEsol, corrected for its size, and set against HSE06's band edges", "program": "VASP 6.6.1, with our DFT code for the band edges and the permittivity, and pydefect 0.10.1 for the correction", "known_error": "Twenty-four acceptors' levels were 0.26 eV from measured ones on average, and mostly too deep, and localised holes were up to 0.8 eV too deep; formation energies were 0.5 eV off for Schottky and Frenkel pairs, nearly all in halides, and a like calculation of neutral oxygen vacancies was 0.8 eV off."}, "notes": ["Only the nearest neighbours are listed, so longer bonds may be left out. In such a compound of Bi, HSE06's gap may be too wide as well as too narrow, and the levels' depths err with it. The edges' error also passes into the formation energies of charged states, and of those with a shallow or localised carrier.", "The remaining notes are on the crystal's structure and ground state.", "With spin–orbit coupling a gap in r²SCAN is usually too narrow, so it needn't be nearer the real one than the gap without."], "caution": "Some of these results are doubtful; see the notes after them.", "values": {"host_band_gap_eV": 5.37, "stable_charges": [0, -1], "further_charges_may_be_stable": true, "transition_levels": [{"charges": "0/-1", "above_valence_band_eV": 1.0, "below_conduction_band_eV": 4.37, "kind": "hole localised at the defect"}], "formation_energy_with_fermi_level_at_valence_band_top_eV": {"+1": 1.57, "0": 1.36, "-1": 2.37}, "formation_energy_with_fermi_level_in_mid_gap_eV": -0.32, "growth_for_these_energies": {"favours_the_defect": "most", "chemical_potentials_from_elements_at_0_K_eV": {"Be": -4.86, "B": -4.9}, "in_equilibrium_with": ["O₂ gas at 1000 K and 1 bar", "solid Bi₃B₅O₁₂ from the Materials Project", "solid BeO from the Materials Project"]}, "unpaired_electrons": {"0": 1, "-1": 0}, "capture_of_a_carrier": {"charge_before": 0, "captures": "electron", "zero_phonon_line_eV": 4.37, "relaxation_energy_eV": 1.2, "mean_phonon_energy_meV": 92, "huang_rhys_factor": null, "classical_barrier_to_nonradiative_capture_eV": 2.1, "emission_peak_if_radiative_eV": 3.17, "emission_width_at_300_K_eV": 0.81}}, "structure": {"cell": {"a": 18.464, "b": 4.461, "c": 4.288}, "sites": [["Bi", "4a", 0.1622, 0.1548, 0], ["B", "4a", 0.0016, 0.8245, 0.0808], ["B", "4a", 0.0723, 0.6717, 0.5529], ["B", "4a", 0.2128, 0.634, 0.5298], ["O", "4a", 0.0181, 0.8722, 0.7263], ["O", "4a", 0.0602, 0.3617, 0.628], ["O", "4a", 0.0679, 0.7365, 0.2231], ["O", "4a", 0.1458, 0.7572, 0.6621], ["O", "4a", 0.2116, 0.3093, 0.5374], ["O", "4a", 0.2244, 0.7466, 0.2114]], "relaxed_in": "r²SCAN", "starting_structure": "a calculated one from the Materials Project"}, "ground_state": {"method": "r²SCAN", "program": "our DFT code", "energy_above_hull_meV_per_atom": 0, "magnetic_order": "none"}, "notes_on_the_results": {"notes": ["Charges from +1 to −1 were calculated, in a supercell of 160 atoms whose images lie 8.9 Å apart. There, at one mean-value k-point, away from Γ, VASP relaxed eleven defect structures with PBEsol, and then, with r²SCAN, the best at each charge that the defect held. A relaxation stops, often at its first step in the second functional, once it is predicted to gain under 4 meV more in the first or 8 meV in the second, and that gain is counted. One that runs out of steps may have up to 50 meV left. The size correction (after Kumagai and Oba) uses a static permittivity of 16 to 27 by axis. Of three sites it is on the one that is lowest at a charge of −1, by 0.24 and 0.37 eV in PBEsol. Its other charges were started only there, and on another site its levels may differ.", "Aligned by the mean electrostatic potential, HSE06's valence-band top lies 0.68 eV below r²SCAN's, and its conduction-band bottom 0.25 eV above r²SCAN's, whose gap is 4.45 eV with the supercell's settings. These values leave out spin–orbit coupling, which narrows the ground state's gap by 1.05 eV. Unless it is said below, a deep level stays put while those edges move, so its depth changes by that edge's shift.", "At the level (0/−1) the hole is localised on a single O (one with 1 B, 1 Be and 1 Bi neighbours). Its energy is taken from the orbital that it empties, in the distorted cell with that orbital filled, since r²SCAN would spread it out, and moves with the valence-band top from r²SCAN to HSE06. It isn't known whether the defect can turn positive, since no starting structure put a second hole into the first one's distortion.", "At a charge of −1, it has 4 O at 1.56 to 1.65 Å, where B had 4 O at 1.42 to 1.56 Å. At a charge of 0 the defect has the localised hole. 63% of its orbital is on one O, with 17% on another O nearby. The first O's bond to B, of 1.41 Å, lengthens by 0.02 Å, its bond to Be, of 1.56 Å, lengthens by 0.05 Å, and its bond to Bi, of 2.48 Å, lengthens by 0.49 Å. The O moves 0.29 Å relative to those neighbours.", "At a charge of +1 it or the atoms near it can rearrange, but the best such structure that was found misses being stable by 0.21 eV where it comes nearest: it has 4 O at 1.53 to 1.62 Å, where B had 4 O at 1.42 to 1.56 Å, and lies 0.3 Å off the site, and two O have formed a bond of 1.55 Å.", "At a charge of 0 the defect can capture an electron from the conduction-band bottom, which frees 4.37 eV. The atoms then move, by 4.8 amu^½ Å in mass-weighted distance, and give 1.20 eV to phonons, so the emission peaks at 3.17 eV. Of that relaxation, 0.25 eV is the correction for the cell's size, mostly for the ions' polarisation beyond it. The motion and its forces are only those within the cell. By the forces that set off that motion, the phonons' mean energy is 92 meV, and so the Huang–Rhys factor is 13. That makes the band 0.78 eV wide at half its height in the cold, and 0.81 eV at 300 K. The two states' parabolas cross 2.1 eV up, which is the classical barrier to capture without light. Any error in HSE06's gap passes into these energies. Stiff modes rule the phonons' mean energy, and far softer ones the atoms' motion, so that Huang–Rhys factor can't be trusted. The electron is taken from its band's edge, though by this method it first traps itself in this crystal, by 0.61 eV, which would lower the zero-phonon line by as much. In our tests in GaN, this method's emission peaks were 0.15 to 0.9 eV too low.", "By this method a hole also traps itself in the perfect crystal, by 0.62 eV, so no more than the rest of its depth binds it to the defect.", "O₂ is taken as no richer than at 1000 K and 1 bar, and all else is at 0 K. With the Fermi level less than 3.01 eV below the conduction-band bottom its energy is below zero, so it would form until it had pushed the Fermi level back.", "The remaining notes are on the crystal's structure and ground state.", "Without spin–orbit coupling, a wide gap in r²SCAN of an oxide of Bi is typically within about 10% of the measured edge of absorption."]}, "run_times": {"this_property": ["Our DFT code, r²SCAN single point (40 atoms, 30 k-points): 19 s on 4 vCPUs (AMD EPYC).", "Our DFT code, HSE06 single point with band energies (40 atoms, 18 k-points, bands at 5 k-points): 3.0 min on 16 vCPUs (AMD EPYC).", "Our DFT code, r²SCAN single point with band energies (40 atoms, 50 k-points, bands at 4 k-points): 15 s on 16 vCPUs (AMD EPYC).", "Our DFT code, r²SCAN DFPT Γ-point phonons, permittivity and Born charges with their ground state (40 atoms, 30 k-points, further k-points of its own for the field's response): 2.3 min on 16 vCPUs (AMD EPYC).", "pydefect, finite-size charge corrections, 19 runs: 2 to 16 s each on 4 vCPUs (AMD EPYC), summing to 99 s.", "Its runs, timed or not, include those on the perfect crystal, and any on an element, but not those behind its hull of competing phases."]}}